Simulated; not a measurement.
{"material": "amorphous Ge₃₉Sb₂₀Te₄₁", "family": "selector and phase-change alloys", "design": {"base": "Te", "second": "Ge", "second_percent": 39, "third": "Sb", "third_percent": 20, "fourth": null, "fourth_percent": 0}, "nominal_atomic_percent": {"Ge": 39.0, "Sb": 20.0, "Te": 41.0}, "method": "One cell of this glass, which learned potentials quenched from the melt and DFT then relaxed. One cell's values scatter about the glass's. The melts were cooled under a load, which was chosen to bring six trial glasses near their measured densities. So fast a quench leaves more disorder than a real glass has, and the composition may really crystallise or unmix. VASP then calculated the cells in r²SCAN+rVV10 at one k-point, without spin. A cell counts as relaxed if no force is over 0.15 eV/Å. A learned potential proposes how the ions follow a strain or a field, and directions in which it slides are pinned. That can leave one cell's modulus a fifth too high. The moduli are Voigt's averages, an upper bound. Neighbours are counted within 0.4 Å of the sum of their covalent radii but not across four-membered rings, and their means are over the atoms. The mean bond length averages each kind of bond's median. The formation energy is from the elements' crystals and molecules, whose runs had their own cutoff and k-meshes, with no correction. The electrons' responses are plain r²SCAN's. The spectrum is of independent electrons on a finer mesh, with the empty bands raised by HSE06's shift. Tauc's line is fitted where α is 100,000 to 400,000 per cm. The index is at 1550 nm, from that spectrum alone. The index leaves out the defects' absorption, below the Tauc gap or under 0.25 eV in r²SCAN. A nearly gapless cell's index can be a fifth from the others'.", "check_against_measurements": {"summary": "Against measurements on chalcogenide films and glasses, this method's mean error, and its root-mean-square error in a change, were: density 3% low and 4% (32 cases, and 1 with no value); Young's modulus 14% low and 20% (32 cases); index 7% high and 11% (18 cases); dielectric constant κ 4% high and 24% (8 cases, and 2 with no value); Tauc gap 22% low and 29% (27 cases). Over amorphous materials of all sorts, they were 1% high and 2% for 50 bond lengths, and 1% high and 13% for 53 coordination numbers. Between like materials the Tauc gap did no better than predicting no change. There were too few cases to judge dielectric constant κ. No formation energy or thermal conductivity was compared.", "properties": {"density": {"bar": "met", "least_change_taken_as_resolved": "10%"}, "Young's modulus": {"bar": "missed, with an error in a change of 20%, against a bar of 13% and 44% for predicting no change", "least_change_taken_as_resolved": "22%"}, "refractive index": {"bar": "missed, with an error in a change of 11%, against a bar of 3.5% and 22% for predicting no change", "least_change_taken_as_resolved": "13%"}, "mean bond length": {"bar": "missed, with an error in a change of 2.7% among films, against a bar of 2% and 22% for predicting no change", "least_change_taken_as_resolved": "4%"}, "mean coordination number": {"bar": "missed, with an error in a change of 13% (15% among films), against a bar of 10% and 69% for predicting no change", "least_change_taken_as_resolved": "17%"}}, "failed": {"Tauc gap, between like materials": "an error in a change of 29%, against a bar of 9% and 24% for predicting no change"}}, "atoms_in_the_cell": {"Ge": 39, "Sb": 20, "Te": 41}, "density_g_per_cm3": 5.673, "youngs_modulus_gpa": 33.375, "mean_coordination": 3.08, "mean_bond_length_angstrom": 2.735, "formation_energy_ev_per_atom": 0.072, "bulk_modulus_gpa": 25.016, "shear_modulus_gpa": 13.061, "failures": [], "structure_from_the_learned_potential": {"cubic_cell_side_angstrom": 14.486, "positions_angstrom": {"Ge": [[1.48, 6.182, 14.415], [4.37, 10.45, 2.01], [10.968, 11.002, 1.858], [5.926, 9.237, 0.375], [10.229, 1.143, 7.911], [8.537, 3.167, 10.999], [2.671, 4.039, 5.381], [5.152, 4.95, 12.602], [4.214, 12.824, 2.957], [0.987, 8.623, 0.439], [13.182, 12.907, 13.929], [11.759, 4.801, 8.252], [12.022, 13.442, 9.752], [6.77, 12.801, 12.866], [3.768, 10.567, 7.838], [10.424, 13.918, 4.357], [8.771, 8.421, 8.159], [5.831, 11.354, 9.018], [7.697, 7.517, 0.803], [1.542, 3.727, 7.55], [6.332, 13.909, 3.829], [5.604, 5.549, 8.77], [11.133, 8.467, 7.42], [12.029, 13.301, 2.628], [8.957, 8.292, 10.674], [5.765, 10.623, 12.858], [2.42, 10.673, 0.467], [9.137, 13.316, 13.4], [12.216, 1.584, 12.012], [6.598, 1.832, 0.401], [9.629, 4.975, 14.316], [3.355, 11.147, 12.721], [10.84, 12.325, 6.2], [8.513, 13.634, 2.801], [0.503, 12.143, 1.064], [13.438, 10.158, 4.128], [13.053, 9.851, 8.433], [14.092, 6.492, 5.868], [7.45, 2.367, 5.784]], "Sb": [[0.96, 5.377, 3.781], [12.239, 0.657, 0.597], [5.43, 13.822, 0.457], [8.253, 4.735, 3.254], [0.42, 5.396, 12.08], [5.648, 7.967, 5.549], [3.119, 13.471, 11.371], [4.586, 6.387, 2.09], [3.897, 0.049, 6.999], [2.452, 9.146, 11.202], [9.223, 12.564, 8.322], [0.038, 2.737, 0.753], [3.43, 0.893, 13.567], [2.589, 1.432, 4.717], [2.909, 2.752, 9.663], [9.184, 0.758, 0.742], [5.943, 13.941, 10.582], [6.981, 4.875, 0.604], [0.19, 1.68, 6.404], [14.403, 12.625, 3.651]], "Te": [[10.888, 4.083, 12.127], [7.298, 5.699, 10.992], [11.428, 7.008, 9.826], [10.401, 1.891, 5.243], [10.638, 10.675, 9.936], [4.21, 7.505, 13.76], [5.983, 9.256, 10.642], [14.124, 13.29, 11.56], [11.009, 11.392, 13.612], [13.172, 8.825, 1.838], [8.285, 7.598, 3.352], [9.813, 0.163, 11.269], [9.986, 7.573, 14.026], [1.463, 0.175, 8.526], [12.596, 1.7, 9.204], [1.654, 11.067, 9.262], [0.244, 5.834, 8.35], [13.36, 5.416, 0.182], [3.198, 8.585, 3.456], [3.267, 5.51, 10.65], [5.927, 1.97, 3.433], [11.442, 6.281, 5.816], [3.698, 7.955, 7.59], [13.253, 12.368, 7.188], [14.392, 8.899, 12.524], [1.566, 0.058, 1.263], [9.178, 3.557, 8.369], [2.84, 4.229, 1.179], [8.265, 11.18, 2.019], [10.748, 4.2, 2.07], [5.875, 2.074, 12.188], [0.313, 9.02, 6.052], [13.781, 3.161, 3.681], [5.017, 5.167, 4.835], [10.842, 10.071, 4.851], [7.692, 6.372, 6.903], [5.48, 2.811, 8.262], [7.444, 10.453, 6.998], [7.095, 14.174, 6.353], [3.238, 12.0, 5.673], [0.625, 2.563, 12.226]]}}, "structure_relaxed_by_dft": {"cubic_cell_side_angstrom": 14.539, "positions_angstrom": {"Ge": [[1.367, 6.115, 14.472], [4.324, 10.477, 2.044], [11.038, 11.188, 1.864], [5.924, 9.323, 0.366], [10.272, 1.233, 7.898], [8.487, 3.239, 10.867], [2.665, 4.042, 5.496], [5.138, 4.898, 12.617], [4.232, 12.775, 3.174], [0.917, 8.666, 0.47], [13.3, 13.058, 13.901], [11.872, 4.843, 8.235], [12.034, 13.592, 9.763], [6.87, 12.874, 13.007], [3.825, 10.584, 7.856], [10.54, 14.003, 4.388], [8.805, 8.426, 8.096], [5.879, 11.482, 9.013], [7.74, 7.646, 0.803], [1.534, 3.719, 7.687], [6.357, 13.894, 4.027], [5.534, 5.428, 8.675], [11.198, 8.469, 7.377], [12.073, 13.442, 2.571], [9.054, 8.431, 10.612], [5.81, 10.708, 12.898], [2.402, 10.718, 0.461], [9.203, 13.486, 13.617], [12.069, 1.719, 12.105], [6.462, 1.866, 0.667], [9.655, 5.138, 14.341], [3.391, 11.207, 12.778], [10.972, 12.339, 6.181], [8.528, 13.751, 2.92], [0.51, 12.222, 1.025], [13.396, 10.188, 4.064], [13.18, 9.776, 8.344], [14.137, 6.463, 5.861], [7.237, 2.398, 6.058]], "Sb": [[0.967, 5.323, 3.8], [12.269, 0.726, 0.525], [5.478, 13.842, 0.556], [8.376, 4.839, 3.311], [0.398, 5.323, 12.056], [5.554, 7.957, 5.499], [3.226, 13.523, 11.381], [4.576, 6.341, 2.005], [3.849, 0.005, 7.009], [2.462, 9.16, 11.302], [9.37, 12.512, 8.324], [0.121, 2.414, 0.856], [3.546, 0.855, 13.64], [2.519, 1.417, 4.797], [2.84, 2.683, 9.878], [9.075, 0.935, 0.926], [6.087, 14.011, 10.697], [7.044, 4.992, 0.692], [0.138, 1.668, 6.483], [14.428, 12.662, 3.607]], "Te": [[10.766, 4.223, 12.081], [7.232, 5.699, 10.915], [11.592, 7.027, 9.83], [10.752, 1.888, 5.32], [10.748, 10.631, 10.003], [4.202, 7.539, 13.882], [6.162, 9.375, 10.66], [14.179, 13.211, 11.453], [11.086, 11.527, 13.712], [13.041, 8.992, 1.698], [8.322, 7.701, 3.37], [9.864, 0.175, 11.391], [9.933, 7.711, 13.895], [1.492, 0.164, 8.569], [12.622, 1.74, 9.314], [1.68, 10.978, 9.28], [0.318, 5.929, 8.363], [13.37, 5.201, 0.003], [3.146, 8.504, 3.411], [3.309, 5.465, 10.648], [5.776, 1.906, 3.677], [11.473, 6.252, 5.795], [3.693, 7.973, 7.61], [13.372, 12.394, 7.167], [14.439, 8.926, 12.546], [1.732, 0.011, 1.433], [9.298, 3.684, 8.283], [2.884, 4.204, 1.167], [8.322, 11.301, 2.019], [10.889, 4.502, 2.026], [5.95, 2.068, 12.331], [0.327, 9.015, 5.921], [13.854, 3.037, 3.606], [5.016, 5.15, 4.878], [10.842, 10.046, 4.864], [7.649, 6.408, 6.855], [5.508, 2.635, 8.274], [7.512, 10.561, 7.012], [7.218, 14.203, 6.524], [3.047, 11.969, 5.676], [0.682, 2.493, 12.018]]}}, "run_times": ["melt and quench on a learned NEP in LAMMPS, and an anneal on PET-MAD-S 1.6, 6 runs (100 atoms): 676 to 1,263 s each on 4 vCPUs (AMD EPYC, Intel Xeon).", "r²SCAN+rVV10 relaxation in VASP, 6 runs (100 atoms): 421 to 1,326 s each on 16 vCPUs (AMD EPYC, Intel Xeon).", "r²SCAN response to a field in VASP, with no result, 3 runs: 96 to 4,004 s each on 16 vCPUs (AMD EPYC, Intel Xeon).", "r²SCAN+rVV10 elastic constants in VASP, 6 runs (100 atoms): 888 to 2,991 s each on 16 vCPUs (AMD EPYC).", "HSE06 levels in VASP, 4 runs (100 atoms): 168 to 303 s each on 16 vCPUs (AMD EPYC, Intel Xeon).", "r²SCAN optical spectrum in VASP, 4 runs (100 atoms): 402 to 939 s each on 16 vCPUs (AMD EPYC).", "r²SCAN response to a field in VASP (100 atoms): 6,704 s on 16 vCPUs (AMD EPYC).", "r²SCAN+rVV10 force constants in VASP (100 atoms): 476 s on 16 vCPUs (Intel Xeon)."]}